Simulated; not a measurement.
{"formula": "Rb3In(IO3)6", "space_group": "P-1", "property": "effective masses", "method": {"name": "r²SCAN without spin–orbit coupling or phonons, as the bare bands' conductivity masses, averaged over each edge's carriers at 300 K", "program": "The DFT code and BoltzTraP2 26.3.1", "known_error": "In our tests against HSE06 with spin–orbit coupling, r²SCAN's mean masses were 8% off for the electrons of 12 semiconductors and 13% off for the holes of nine, which were mostly too light."}, "notes": ["A carrier's mass is the harmonic mean over directions.", "The distance to the next band is the least at one k-point, among the states within 0.1 eV of the edge.", "Spin–orbit coupling on its heavy atoms can change the masses markedly.", "Coordinates of k are in the reciprocal axes of the conventional cell.", "The remaining notes are on the crystal's structure and ground state.", "The gap in r²SCAN is typically 20 to 30% too narrow, by our tests."], "values": {"electron_mass_mₑ": 0.87, "electron_masses_by_direction_mₑ": {"at 9° from [111]": 0.59, "at 15° from [10−1]": 0.8, "at 2° from [1−10]": 2.0}, "electron_density_of_states_mass_mₑ": 1.4, "effective_density_of_conduction_states_at_300_K_per_cm3": 4.3e+19, "conduction_bottom_at": "near k = (0.59, 0.4, 0.33)", "distance_to_the_next_conduction_band_eV": 0.28, "hole_mass_mₑ": 1.5, "hole_masses_by_direction_mₑ": {"along [1−10]": 0.62, "at 5° from [110]": 3.3, "at 5° from the normal to the ab plane": 19}, "hole_density_of_states_mass_mₑ": 2.4, "effective_density_of_valence_states_at_300_K_per_cm3": 9.2e+19, "valence_top_at": "zone-boundary point k = (0, 0, 0.5)", "distance_to_the_next_valence_band_eV": 0.03}, "structure": {"cell": {"a": 7.091, "b": 7.096, "c": 10.756, "alpha": 88.06, "beta": 71.72, "gamma": 72.76}, "sites": [["Rb", "1a", 0, 0, 0], ["Rb", "2i", 0.1657, 0.0216, 0.6031], ["In", "1e", 0.5, 0.5, 0], ["I", "2i", 0.032, 0.5247, 0.8105], ["I", "2i", 0.4102, 0.4499, 0.3633], ["I", "2i", 0.4413, 0.9627, 0.1901], ["O", "2i", 0.0408, 0.5515, 0.3214], ["O", "2i", 0.0758, 0.2093, 0.1847], ["O", "2i", 0.1686, 0.5401, 0.0504], ["O", "2i", 0.2923, 0.1505, 0.8134], ["O", "2i", 0.3048, 0.8471, 0.3265], ["O", "2i", 0.3389, 0.5668, 0.6151], ["O", "2i", 0.4062, 0.2007, 0.3987], ["O", "2i", 0.4283, 0.8163, 0.0548], ["O", "2i", 0.4732, 0.6026, 0.8157]], "relaxed_in": "r²SCAN", "starting_structure": "a calculated one from the Materials Project"}, "ground_state": {"method": "r²SCAN", "program": "dft", "energy_above_hull_meV_per_atom": 0, "magnetic_order": "none"}, "run_times": {"this_property": ["r²SCAN single point with band energies, 6 runs (28 atoms, 24 k-points): from 9 s (bands at 1 k-point) to 50 s (bands at 320 k-points) on 16 vCPUs (AMD EPYC), summing to 3.8 min.", "BoltzTraP2, band interpolation and Boltzmann transport (28 atoms, 6 bands, 565 irreducible k-points): 6 s on 4 vCPUs (Intel Xeon).", "Together these used 60 vCPU-minutes."]}}